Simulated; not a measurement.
{"formula": "CdBeO2", "space_group": "I-42d", "property": "lattice thermal conductivity", "of": {"temperature_K": 600}, "method": {"name": "the phonons' Boltzmann equation with three-phonon, four-phonon and isotope scattering, and wave-like tunnelling between branches, on forces from r²SCAN", "program": "The DFT code, phono3py 4.13 and FourPhonon 1.3, with our own scripts for the force constants", "known_error": "In our test of r²SCAN near 300 K on 7 crystals with such strongly damped phonons, it was typically a factor of 1.4 from the measured value, and mostly too low."}, "notes": ["The crystal is taken as perfectly ordered, and any mixing of its elements on one kind of site, as in a solid solution, would usually lower the conductivity, and greatly if their masses differ widely.", "The conductivity is a mean over directions, for the perfect lattice as it is at 0 K, whether or not that survives to this temperature.", "The force constants were fitted to the forces in 140 randomly displaced supercells, with Born charges found by perturbation theory with r²SCAN.", "The strongest bonds set the cubic forces' share, which says little of a loosely held atom.", "The carriers' medians are weighted by the heat that each mode carries, and that of the free path needn't be the product of the other two. These medians follow whichever modes still carry the heat, so more scattering can raise them.", "Branches are counted from the lowest at each wavevector.", "The phonons' mesh has 1,694 wavevectors, and a listed mode's share of the heat is that of all its equivalent wavevectors together. The modes nearest Γ also stand for the longer waves that the mesh misses, so their shares, and those of the lowest frequencies, depend on the mesh.", "Tunnelling between branches is in the conductivity, and is left out of the shares of the heat and of the medians.", "Wavevectors q are in the reciprocal axes of the conventional cell.", "The remaining notes are on the crystal's structure and ground state.", "The gap of an oxide of Zn, Cd, In or tetravalent Sn in r²SCAN is often half the real one."], "caution": "Some of these results are doubtful; see the notes after them.", "structure": {"cell": {"a": 4.648, "c": 7.667}, "sites": [["Cd", "4a", 0, 0, 0], ["Be", "4b", 0, 0, 0.5], ["O", "8d", 0.3496, 0.25, 0.125]], "relaxed_in": "r²SCAN", "starting_structure": "a calculated one from the Alexandria database"}, "values": {"conductivity_W_per_m_K": 4.3, "conductivity_by_axis_W_per_m_K": {"a": 4.4, "b": 4.4, "c": 4.1}, "isotopically_pure_conductivity_W_per_m_K": 4.4, "conductivity_in_100_nm_grains_W_per_m_K": 3.2, "conductivity_by_axis_within_one_100_nm_grain_W_per_m_K": {"a": 3.3, "b": 3.3, "c": 3.1}, "frequency_below_which_heat_is_carried_in_100_nm_grains_cm-1": {"50%": 86, "90%": 478}, "percent_of_heat_by_the_lowest_three_branches_in_100_nm_grains": 56, "lattice_thermal_diffusivity_mm2_per_s": 1.2, "isochoric_heat_capacity_MJ_per_m3_K": 3.6, "heat_carriers": {"median_free_path_nm": 21, "median_speed_km_per_s": 2.8, "median_lifetime_ps": 6.7, "percent_of_heat_capacity_that_carries_half_the_heat": 0.52}, "frequency_below_which_heat_is_carried_cm-1": {"50%": 56, "90%": 428}, "percent_of_heat_by_frequency_cm-1": {"0 to 100": 68, "100 to 200": 11, "200 to 300": 5, "300 to 400": 5, "400 to 500": 5, "500 to 600": 3, "over 600": 3}, "percent_of_heat_by_branch": {"1": 23, "2": 19, "3": 26, "4": 5, "5": 4, "6": 2, "7 to 24": 21}, "modes_that_carry_the_most_heat": [{"branch": 3, "at": "q = (1/11, 0, 0)", "equivalent_wavevectors": 4, "frequency_cm-1": 42, "speed_km_per_s": 6.3, "lifetime_ps": 22, "percent_of_heat": 5.2}, {"branch": 3, "at": "q = (1/11, 0, 1/7)", "equivalent_wavevectors": 8, "frequency_cm-1": 56, "speed_km_per_s": 5.7, "lifetime_ps": 13, "percent_of_heat": 4.3}, {"branch": 1, "at": "q = (1/11, 0, 0)", "equivalent_wavevectors": 4, "frequency_cm-1": 15, "speed_km_per_s": 2.3, "lifetime_ps": 140, "percent_of_heat": 4.3}, {"branch": 3, "at": "q = (0, 0, 1/7)", "equivalent_wavevectors": 2, "frequency_cm-1": 30, "speed_km_per_s": 4.7, "lifetime_ps": 66, "percent_of_heat": 4.1}, {"branch": 2, "at": "q = (1/11, 0, 0)", "equivalent_wavevectors": 4, "frequency_cm-1": 24, "speed_km_per_s": 3.5, "lifetime_ps": 40, "percent_of_heat": 3.0}, {"branch": 1, "at": "q = (1/11, 0, 1/7)", "equivalent_wavevectors": 8, "frequency_cm-1": 21, "speed_km_per_s": 2.5, "lifetime_ps": 48, "percent_of_heat": 2.9}, {"branch": 3, "at": "q = (1/11, 1/11, 0)", "equivalent_wavevectors": 4, "frequency_cm-1": 55, "speed_km_per_s": 5.5, "lifetime_ps": 17, "percent_of_heat": 2.6}, {"branch": 1, "at": "q = (1/11, 1/11, 1/7)", "equivalent_wavevectors": 8, "frequency_cm-1": 26, "speed_km_per_s": 2.9, "lifetime_ps": 29, "percent_of_heat": 2.3}], "heat_capacity_weighted_anharmonic_linewidth_percent_of_frequency": 4.0, "cubic_forces_at_classical_thermal_displacements_percent_of_harmonic": 23, "four_phonon_percent_of_heat_carrying_phonons_scattering": 11, "tunnelling_percent_of_conductivity": 15}, "ground_state": {"method": "r²SCAN", "program": "dft", "energy_above_hull_meV_per_atom": 108, "magnetic_order": "none"}, "notes_on_the_results": {"notes": ["The conductivity would be 11% higher without four-phonon scattering, and unchanged in the relaxation-time approximation.", "Our own correction for the longest sound waves, which phono3py's mesh samples poorly, gives 12% of the conductivity.", "The grains' walls are taken to scatter every phonon. The conductivity in grains includes 0.65 W/(m K) of tunnelling, which was calculated again with the walls' scattering added to the modes' widths. The values by axis within one grain include tunnelling.", "Tunnelling isn't calculated again for the mean values without four-phonon scattering and with one isotope of each element, but is held at 0.65 W/(m K).", "By the fitted force constants, the lowest optical mode at Γ is 124 cm⁻¹, moving the atoms mostly perpendicular to c, with 89% of its kinetic energy on Cd and 11% on O; and the lowest mode of the waves that double the cell, at q = (1/2, 1/2, 0), is 55 cm⁻¹, with 93% of its kinetic energy on Cd. A mode can be low because its atoms are heavy, so these shares needn't show which atom is held most loosely.", "At 600 K its phonons are strongly damped. Heat then also shifts their frequencies, which is left out, and can change the value by a third or more.", "A separate calculation of its harmonic spectrum, by frozen waves, found no imaginary mode at its own wavevectors."]}, "run_times": {"this_property": ["Drawing of randomly displaced supercells: 1 s on 4 vCPUs (AMD EPYC).", "r²SCAN single point, 137 runs: from 6 s (32 atoms, 16 k-points) to 72 s (40 atoms, 16 k-points) on 4 vCPUs, summing to 40 min.", "r²SCAN single point, 6 runs: from 7 s (40 atoms, 24 k-points) to 21 s (40 atoms, 50 k-points) on 16 vCPUs (AMD EPYC), summing to 73 s.", "r²SCAN single point (40 atoms, 50 k-points): 3 s on one H100 GPU.", "r²SCAN DFPT permittivity and Born charges with their ground state (8 atoms, 200 k-points, further k-points of its own for the field's response): 24 s on 4 vCPUs (Intel Xeon 6975P-C).", "phono3py and FourPhonon, phonon Boltzmann transport with three-phonon scattering and randomly sampled four-phonon processes, after a fit of force constants to given forces (8 atoms, 1,694 three-phonon q-points): 2.4 min on 16 vCPUs (AMD EPYC).", "Together these used 3.6 vCPU-hours and 3 s of an H100."]}}